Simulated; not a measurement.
{"property": "capture of carriers at a defect's level", "host": "crystalline InGaZnO₄, with Ga and Zn ordered in rows", "formula": "InGaZnO4", "space_group": "P2/m", "defect": "Ga on a site of Zn next to a vacancy of In", "symbol": "Ga_Zn–v_In", "level": "(-1/-2)", "lies_on": "site 2 of In's 2 kinds (6 O at a mean 2.19 Å in the crystal)", "series": ["Capture at the levels of Ga_Zn–v_In in crystalline InGaZnO₄, with Ga and Zn ordered in rows", "Capture at the (-1/-2) level of Ga_Zn in crystalline InGaZnO₄, with Ga and Zn ordered in rows, alone and with a neighbouring defect", "Capture at the (-1/-2) level of v_In in crystalline InGaZnO₄, with Ga and Zn ordered in rows, alone and with a neighbouring defect"], "method": "Every value is calculated by DFT, and not measured, in our plane-wave PAW DFT code. Each is under its method's name: the screened hybrid HSE06; DD-r²SCAN, which is r²SCAN with a share of 1/ε∞ = 0.247 of unscreened exact exchange; the middle-range hybrid HISS; or plain r²SCAN, whose gap is too narrow. The cell has 168 sites, on r²SCAN's lattice, with one mean-value k-point and smooth cutoffs centred on 510 eV (HSE06 and HISS) and 540 eV (DD-r²SCAN and r²SCAN). Each charge's start came from a search of many sites, shapes and spins in r²SCAN and HSE06, on an earlier build. HSE06 relaxed those starts. To find two states that a downhill path joins, one charge's structure is then given the other charge and relaxed. Each method relaxed both states at those spins, and followed each along the line through the minima, with closed shells kept unpolarised. Lower electronic states were searched for at both minima's structures, and not at the other points. The points take a looser SCF tolerance than the default, which moved a test's energy by under 0.2 meV. Where the carrier leaves its orbital on the defect, the difference of the two curves is extended as a straight line. Levels have Kumagai and Oba's correction (Phys. Rev. B 89, 195205), and count from that method's own band edges. The ions beyond the cell are added, as a second vibration that a point charge displaces, to the relaxation energies, Huang–Rhys factors, light, barriers and cross-sections. Cross-sections follow Alkauskas, Yan and Van de Walle (Phys. Rev. B 90, 075202), on each method's anharmonic curves. All take HSE06's electron–phonon coupling with the bands within 26 meV of the edge, uncorrected for the cell's charge, and a point charge's Sommerfeld factor at HSE06's harmonic mean mass. That analysis is by our own code. There is no spin–orbit coupling, dispersion term, vibrational entropy or narrowing of the gap by vibrations.", "lab_check": {"result": "This kind missed most of the marks that were set before it was compared with measurements. Only its levels passed. The figures are HSE06's, mostly for Si, Ge and GaN, and no gate oxide or silicon nitride was checked.", "levels": "Passed in HSE06 and DD-r²SCAN, and missed in the other two. 55 of 57 were found, and missed by 0.13 eV on average (10% of the gap), and by up to 0.67. DD-r²SCAN's missed by 0.13, HISS's by 0.18 and r²SCAN's by 0.28. Differences within a host missed by 0.14 eV, which is 90% of their mean size, though those over 0.2 eV had the right sign in 93% of pairs. The only three in oxides (Ga₂O₃ and ZnO) were all about 0.4 eV too shallow (34 to 71% of their depth). HSE06's gaps of GaN and AlN are 8% too narrow, and the other hybrids' 5 to 16% too wide. Oxides' gaps may be further off.", "relaxation_energies": "Missed. 20 were too large by 0.17 eV on average (53% of the measured mean), as an offset and not a factor, and the other hybrids' were larger still. In GaN about 0.07 eV of that comes from how the measured ones are defined. Changes within a host were good to 28%, and those over 0.1 eV had the right sign in 96% of pairs. Ten phonon energies were 37% too low, largely as they leave out the ions beyond the cell.", "light": "Missed. All 16 energies were too low, by 0.45 eV on average (17%; DD-r²SCAN's missed by 12% and HISS's by 11%) and by up to 1.3 in ZnO, though changes over 0.2 eV within a host all had the right sign. Ten widths in GaN were within 11% on average, but their order was unreliable.", "cross_sections": "Missed badly. 30 of 44 got a value. The 16 that release under three times their relaxation energy were off by a median factor of 10, and by up to 10⁵. The other 14 were off by a median factor of about 6,000, and by up to 10¹⁰ or more, nearly all too low, as were all 7 at attractive centres.", "barriers": "Missed. The cross-sections' own had a value for only 11, which missed by 0.02 eV on average, or as much as their size. Of the 16 classical barriers on the curves, 8 were under 0.1 eV, and the rest were 0.12 to 2.3 eV. So a high barrier or a small cross-section here doesn't show that the real capture is slow."}, "known_error": "A random sample, of 69 levels of 25 defects, was repeated in HSE06 in a cell about twice as large, at one k-point. In gaps over 2 eV the levels moved by 0.3% of the gap on average, the relaxation energies by 1.5% of their mean and the barriers by 5% of theirs. In narrower gaps those were 1.3%, 7% and 27%, the last mostly in a few cases. Cross-sections typically moved under twofold, but at worst by over 10⁵ (in Ge). By the later, fuller set of those repeats, about one in nine distances between the minima, and one in seven Huang–Rhys factors, moved by 10% or more. Searching 26 crossings in all coordinates changed their barriers by about 20% of their mean, and lowered 5 by over 0.1 eV. In a small cell, VASP's HSE06 repeated 172 sums of the two relaxation energies to 0.3% of their mean in the wider gaps, and to 0.5% in the narrower. In one more it ended in another electronic state, and was 55% higher. A barrier that rests on an extended curve is rough. Searching 61 defects again, with three times the random moves, found a lower state at 7 of their 183 stable charges (4%).", "definitions": "Q is the mass-weighted distance along the straight line from the higher charge's minimum (x = 0) to the lower's (x = 1). A charge's relaxation energy is its energy at the other's structure above its own minimum. Its phonon energy is from the cell's curvature along Q about that minimum, and its Huang–Rhys factor counts the phonons in its relaxation. A barrier on the curves is the least classical energy at which the two states meet, with the carrier at its band's edge. Tunnelling or a crossing off the line can make a real activation energy far lower, and a repulsive centre's field adds to it. Marcus's is (released − λ)²/4λ, for the mean relaxation energy λ, where the two are within twofold. A capture is inverted if it releases more than the final charge's relaxation energy. Light's energies are vertical ones, between the level and that band's edge. They're given where they lie in the gap and both charges keep the carrier on the defect, and don't show that it glows. A width is at half height, for a Gaussian. It takes one vibration along the line for all those in the cell, and so is narrower than they would give wherever soft and stiff ones both take part. A cross-section is for direct capture by many phonons alone, into one final structure, and is the coefficient over √(3kT/m), with the density-of-states mass. It leaves out capture through excited or hydrogen-like states, other vibrations, Auger capture and light, so a real one can be far larger. The carrier is taken to be in its band, though many oxides trap holes by themselves. A host's atom between the sites, with an empty site beside it, has sometimes just swung aside by about 1 Å, with its bonds whole. A small v is a vacancy.", "band_gap_eV": {"HSE06": 3.02, "DD-r²SCAN": 4.08, "HISS": 4.04, "r²SCAN": 1.79}, "level_above_valence_band_eV": {"HSE06": 1.28, "DD-r²SCAN": 1.96, "HISS": 1.87, "r²SCAN": 0.45}, "distance_between_the_minima_u½Å": {"HSE06": 2.94, "DD-r²SCAN": 3.05, "HISS": 3.14, "r²SCAN": 1.53}, "longest_move_of_an_atom_Å": {"HSE06": 0.19, "DD-r²SCAN": 0.2, "HISS": 0.21, "r²SCAN": 0.09}, "part_of_each_relaxation_energy_from_ions_beyond_the_cell_eV": 0.26, "states": [{"charge": -1, "net_spin_μB": 1, "structure_in_HSE06": "One Ga lies on a 5-fold site of Zn, with 4 O at 1.81 to 1.90 Å. A 6-fold site of In is empty, 3.52 Å from the Ga.", "relaxation_is_a_rough_one_from_an_extended_curve_in": "HSE06 and r²SCAN", "relaxation_energy_eV": {"HSE06": 1.04, "DD-r²SCAN": 1.18, "HISS": 1.27, "r²SCAN": 0.43}, "phonon_energy_meV": {"HSE06": 27, "DD-r²SCAN": 28, "HISS": 28, "r²SCAN": 23}, "Huang_Rhys_factor": {"HSE06": 32.0, "DD-r²SCAN": 37.0, "HISS": 40.0, "r²SCAN": 11.0}}, {"charge": -2, "net_spin_μB": 0, "structure_in_HSE06": "One Ga lies on a 5-fold site of Zn, with 4 O at 1.81 to 1.90 Å. A 6-fold site of In is empty, 3.52 Å from the Ga.", "relaxation_energy_eV": {"HSE06": 1.22, "DD-r²SCAN": 1.3, "HISS": 1.38, "r²SCAN": 0.56}, "phonon_energy_meV": {"HSE06": 33, "DD-r²SCAN": 33, "HISS": 33, "r²SCAN": 33}, "Huang_Rhys_factor": {"HSE06": 33.0, "DD-r²SCAN": 35.0, "HISS": 37.0, "r²SCAN": 13.0}}], "electron_capture": {"reaction": "Ga_Zn–v_In(-1) + e⁻ → Ga_Zn–v_In(-2)", "centre": "repulsive", "energy_released_eV": {"HSE06": 1.74, "DD-r²SCAN": 2.12, "HISS": 2.18, "r²SCAN": 1.34}, "barrier_on_the_curves_eV": {"HSE06": 0.05}, "Marcus's_barrier_eV": {"HSE06": 0.08, "DD-r²SCAN": 0.16, "HISS": 0.14, "r²SCAN": 0.36}, "emitted_light_eV": {"HSE06": 0.52, "DD-r²SCAN": 0.82, "HISS": 0.8, "r²SCAN": 0.78}, "its_width_at_0_K_eV": {"DD-r²SCAN": 0.52, "HISS": 0.53, "r²SCAN": 0.42}, "absorbed_light_that_frees_the_carrier_eV": {"DD-r²SCAN": 3.3, "HISS": 3.45}, "direct_multiphonon_cross_section_at_300_K_cm²": {"HSE06": 3.9e-18, "DD-r²SCAN": 9e-19, "HISS": 1.2e-18, "r²SCAN": 3.9e-19}, "its_range_among_the_hybrids_in_decades": 0.6, "in_HSE06": {"coupling_eV_per_u½Å": 0.032, "coupling_taken_at": "Ga_Zn–v_In(-1)", "Sommerfeld_factor_at_300_K": 0.041, "coefficient_at_300_K_cm³_per_s": 9e-11, "cross_section_cm²": {"150 K": 7.7e-19, "450 K": 8.2e-18}, "its_activation_energy_near_300_K_eV": 0.05}}, "hole_capture": {"reaction": "Ga_Zn–v_In(-2) + h⁺ → Ga_Zn–v_In(-1)", "centre": "attractive", "energy_released_eV": {"HSE06": 1.28, "DD-r²SCAN": 1.96, "HISS": 1.87, "r²SCAN": 0.45}, "barrier_rests_on_an_extended_curve_in": "HSE06, DD-r²SCAN, HISS and r²SCAN", "barrier_on_the_curves_eV": {"HSE06": 0.02, "HISS": 0.08, "r²SCAN": 0.0}, "Marcus's_barrier_eV": {"HSE06": 0.0, "DD-r²SCAN": 0.1, "HISS": 0.06, "r²SCAN": 0.0}, "emitted_light_eV": {"DD-r²SCAN": 0.78, "HISS": 0.59}, "its_width_at_0_K_eV": {"DD-r²SCAN": 0.48}, "absorbed_light_that_frees_the_carrier_eV": {"HSE06": 2.5, "DD-r²SCAN": 3.26, "HISS": 3.24, "r²SCAN": 1.01}, "doubts_on_the_cross_section": "A value over 2.1e-14 cm² passes what s-wave scattering allows at 300 K, so it only shows that the capture is very fast.", "direct_multiphonon_cross_section_at_300_K_cm²": {"HSE06": 1.6e-13, "DD-r²SCAN": 4.1e-15, "HISS": 3e-14, "r²SCAN": 9.6e-14}, "its_range_among_the_hybrids_in_decades": 1.6, "in_HSE06": {"coupling_eV_per_u½Å": 0.014, "coupling_taken_at": "Ga_Zn–v_In(-1)", "Sommerfeld_factor_at_300_K": 35.0, "coefficient_at_300_K_cm³_per_s": 1.3e-06, "cross_section_cm²": {"150 K": 3.1e-13, "450 K": 1.1e-13}, "its_activation_energy_near_300_K_eV": -0.02}}, "agreement_between_methods": {"the_level_lies": {"in the gap's lower half": "HSE06, DD-r²SCAN, HISS and r²SCAN"}, "the_lower_barrier_on_the_curves_is": {"neither, within 0.05 eV or both too high": "HSE06, DD-r²SCAN and HISS", "the hole's": "r²SCAN"}, "the_electron's_capture_is": {"inverted": "HSE06, DD-r²SCAN, HISS and r²SCAN"}, "the_hole's_capture_is": {"inverted": "HSE06, DD-r²SCAN, HISS and r²SCAN"}, "range_of_λ_among_the_hybrids_as_percent_of_its_mean": 16}, "atoms_in_HSE06": {"orbital_that_takes_the_carrier": "By Löwdin's projections at x = 0.5 and one k-point, which can make like atoms differ, it has 80% on O5 (mostly p), and 2% on the half of the atoms that is furthest from the defect.", "bonds_and_near_distances_that_change_most_Å_from_-1_to_-2": ["Zn1–O13 2.215 → 2.420", "In2–O5 2.229 → 2.055", "In1–O5 2.225 → 2.052", "Zn1–O5 2.021 → 1.885", "O8–O7 3.619 → 3.708", "O10–O5 3.670 → 3.754", "O8–O10 4.891 → 4.966", "O11–Ga2 2.173 → 2.099", "Ga3–O12 2.164 → 2.091"], "shortest_distances_between_a_vacancy's_neighbours_Å": ["O–O 3.11 → 3.15 (2.86 in the perfect crystal)", "O–O 3.12 → 3.16 (2.86 in the perfect crystal)", "O–O 3.15 → 3.16 (2.86 in the perfect crystal)", "O–O 3.16 → 3.17 (2.86 in the perfect crystal)", "O–O 3.23 → 3.28 (2.95 in the perfect crystal)", "O–O 3.24 → 3.28 (2.95 in the perfect crystal)"], "columns": "atom | place at x = 0, in Å from the defect's middle | move to x = 1, in Å | moments at x = 0 and 1, in μB | Bader charges likewise", "nearest_atoms": ["Ga1 | 0.84 0.49 1.47 | 0.00 -0.01 0.00 | 0.00 0.00 | 1.98 1.98", "O1 | 1.01 0.58 -0.33 | 0.01 -0.01 0.00 | 0.00 0.00 | -1.31 -1.32", "O2 | 2.45 -0.40 1.90 | 0.01 0.00 0.00 | 0.00 0.00 | -1.35 -1.35", "O3 | 0.88 2.33 1.90 | 0.01 -0.01 -0.01 | 0.00 0.00 | -1.35 -1.35", "O4 | -0.79 -0.46 1.78 | 0.00 0.00 0.01 | 0.00 0.00 | -1.34 -1.34", "O5 | -2.64 -1.52 -2.60 | -0.06 -0.04 0.04 | 0.88 0.00 | -0.73 -1.29", "O6 | 0.90 0.52 3.84 | 0.01 0.00 0.00 | 0.00 0.00 | -1.34 -1.35", "O7 | -0.86 -2.59 -0.28 | 0.01 -0.05 0.03 | 0.01 0.00 | -1.31 -1.32", "O8 | -2.68 0.54 -0.26 | -0.03 0.03 0.03 | 0.01 0.00 | -1.31 -1.32", "O9 | -0.82 1.66 -2.67 | 0.01 0.01 0.00 | 0.00 0.00 | -1.32 -1.32", "O10 | 1.03 -1.54 -2.68 | 0.02 0.00 -0.01 | 0.00 0.00 | -1.32 -1.32", "In1 | -2.46 -3.37 -1.38 | -0.01 0.10 -0.09 | 0.01 0.00 | 1.98 1.98", "In2 | -4.16 -0.45 -1.36 | 0.08 -0.05 -0.09 | 0.01 0.00 | 1.98 1.98", "Zn1 | -2.46 -1.42 -4.61 | -0.03 -0.02 0.18 | 0.02 0.00 | 1.36 1.35", "O11 | -2.56 -3.37 -4.87 | 0.00 -0.02 -0.04 | 0.01 0.00 | -1.33 -1.34", "O12 | -4.20 -0.53 -4.87 | -0.02 0.01 -0.04 | 0.01 0.00 | -1.33 -1.34", "Ga2 | -2.55 -3.38 -7.04 | 0.00 0.00 0.03 | 0.00 0.00 | 1.99 1.99", "O13 | -2.58 -1.49 -6.82 | -0.01 -0.01 -0.02 | 0.00 0.00 | -1.34 -1.35", "Ga3 | -4.20 -0.52 -7.03 | 0.00 0.00 0.03 | 0.00 0.00 | 1.99 1.99"]}, "curves_in_HSE06": {"columns": "x | Q in u½Å | the cell's energy in eV above its own minimum, of Ga_Zn–v_In(-1) | of Ga_Zn–v_In(-2). Brackets mark a point that the curve leaves out, as one charge's electrons are changing their state there or before it, and a dash one that wasn't obtained.", "points": ["-1.89 | -5.57 | 2.609 | (6.307)", "-1.38 | -4.07 | 1.398 | 4.588", "-0.89 | -2.63 | 0.593 | 3.083", "-0.42 | -1.25 | 0.136 | 1.846", "0.00 | 0.00 | 0.000 | 0.960", "0.25 | 0.74 | 0.049 | 0.558", "0.50 | 1.47 | 0.195 | 0.257", "0.75 | 2.21 | 0.434 | 0.067", "1.00 | 2.94 | (0.720) | 0.000", "1.37 | 4.02 | (1.041) | 0.156", "1.71 | 5.03 | – | 0.620", "2.05 | 6.02 | – | 1.422", "2.38 | 7.01 | – | 2.626"]}, "host_crystal": {"primitive_cell_Å": ["6.6346 0.0248 0.0275", "-1.6479 2.8543 0.0000", "1.6985 0.9806 8.6074"], "supercell_matrix": [[-2, -3, 1], [0, 3, -1], [-1, -3, -1]], "nearest_image_Å": 13.2, "means_over_directions_in_r²SCAN": {"optical_permittivity": 4.05, "static_permittivity": 11.9, "mean_longitudinal_optical_phonon_meV": 70}, "masses_of_one_band_and_valley_in_HSE06": {"electron": {"density_of_states": 0.25, "harmonic_mean": 0.25}, "hole": {"density_of_states": 2.1, "harmonic_mean": 1.7}}}, "run_times": ["HSE06 relaxation and search for lower electronic states in our DFT code, 3 runs (167 atoms): 23 to 30 s each on one H100.", "HSE06 in our DFT code: both charges' relaxations, the points of both curves, and the searches for lower electronic states (167 atoms): 289 s on one H100.", "HSE06 relaxation of the perfect supercell, and band edges in the primitive cell, in our DFT code (168 atoms): 20 s on one H200.", "HSE06 electron–phonon couplings with the band edges in our DFT code (167 atoms): 173 s on one H100.", "DD-r²SCAN in our DFT code: both charges' relaxations, the points of both curves, and the searches for lower electronic states (167 atoms): 318 s on one H100.", "DD-r²SCAN relaxation of the perfect supercell, and band edges in the primitive cell, in our DFT code (168 atoms): 27 s on one H200.", "HISS in our DFT code: both charges' relaxations, the points of both curves, and the searches for lower electronic states (167 atoms): 302 s on one H100.", "HISS relaxation of the perfect supercell, and band edges in the primitive cell, in our DFT code (168 atoms): 41 s on one H200.", "r²SCAN in our DFT code: both charges' relaxations, the points of both curves, and the searches for lower electronic states (167 atoms): 1,232 s on 32 vCPUs (AMD EPYC 9755).", "r²SCAN relaxation of the perfect supercell, and band edges in the primitive cell, in our DFT code (168 atoms): 18 s on 32 vCPUs (AMD EPYC)."]}